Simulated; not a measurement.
{"formula": "Cd3ZnO4", "space_group": "Pmn2_1", "property": "point defect", "of": {"defect": "Cd on Zn's site"}, "method": {"name": "r²SCAN supercell at one k-point, searched from several starting structures in PBEsol, corrected for its size, and set against HSE06's band edges", "program": "VASP 6.6.1, with our DFT code for the band edges and the permittivity, and pydefect 0.10.1 for the correction"}, "notes": ["Charges from +2 to −2 were calculated, in a supercell of 64 atoms whose images lie 10.9 Å apart. There, at one mean-value k-point, away from Γ, VASP relaxed 17 defect structures with PBEsol, and then, with r²SCAN, the best at each charge that the defect held. A relaxation stops, often at its first step in the second functional, once it is predicted to gain under 4 meV more in the first or 8 meV in the second, and that gain is counted. One that runs out of steps may have up to 50 meV left. The size correction (after Kumagai and Oba) uses a static permittivity of 10.8 to 11.8 by axis, from our DFT code's perturbation theory with r²SCAN. That functional gives this crystal a direct gap of only 0.27 eV, so the permittivity is a rough one, from a coarse k-mesh that avoids the points of high symmetry.", "An electron that might trap itself beside it wasn't sought. Only the nearest neighbours are listed, so longer bonds may be left out.", "The remaining notes are on the crystal's structure and ground state.", "The gap of an oxide of Zn, Cd, In or tetravalent Sn in r²SCAN is often half the real one."], "caution": "Some of these results are doubtful; see the notes after them.", "structure": {"cell": {"a": 7.052, "b": 6.117, "c": 5.57}, "sites": [["Cd", "2a", 0, 0.1581, 0], ["Cd", "4b", 0.2477, 0.3307, 0.498], ["Zn", "2a", 0, 0.8292, 0.4963], ["O", "2a", 0, 0.1361, 0.6028], ["O", "2a", 0, 0.8259, 0.1433], ["O", "4b", 0.233, 0.6771, 0.6003]], "relaxed_in": "r²SCAN", "starting_structure": "a calculated one from the Alexandria database"}, "values": {"host_band_gap_eV": 1.3, "stable_charges": [0], "transition_levels": [], "formation_energy_with_fermi_level_at_valence_band_top_eV": {"0": 0.38}, "formation_energy_with_fermi_level_in_mid_gap_eV": 0.38, "growth_for_these_energies": {"favours_the_defect": "most", "chemical_potentials_from_elements_at_0_K_eV": {"Cd": 0.0, "Zn": -0.76}, "in_equilibrium_with": ["the phases into which the crystal would decompose, in its place", "solid CdO from the Materials Project", "solid ZnO from the Materials Project"]}}, "ground_state": {"method": "r²SCAN", "program": "our DFT code", "energy_above_hull_meV_per_atom": 62, "magnetic_order": "none"}, "notes_on_the_results": {"notes": ["Aligned by the mean electrostatic potential, HSE06's valence-band top lies 0.73 eV below r²SCAN's, and its conduction-band bottom 0.31 eV above r²SCAN's, whose gap is 0.26 eV with the supercell's settings. Unless it is said below, a deep level stays put while those edges move, so its depth changes by that edge's shift.", "The defect is neutral at every Fermi level, with no level in the gap.", "At a charge of 0, it has 4 O at 2.17 Å, where Zn had 4 O at 1.97 Å.", "These energies put the crystal 62 meV per atom above its competing phases of other formulas, so it is taken as level with them, which narrows the chemical potentials' range or fixes them.", "With the Fermi level at the valence-band top, the formation energy is 1.52 eV at a charge of +2. By these runs that charge is never stable, and in a larger cell the defect may not keep it.", "O₂ is taken as no richer than at 1000 K and 1 bar, and all else is at 0 K. No growth is in equilibrium with so unstable a crystal. Its own atoms' chemical potentials are on average 0.06 eV higher than those that are used, and one element's may be many times that, which would shift the formation energies, but not the levels."], "on_the_method": {"known_error": "This sort of defect wasn't checked systematically, but donors' levels deeper than 0.1 eV were 0.4 eV from measured ones on average, and anion vacancies' 0.6 eV; formation energies were 0.5 eV off for Schottky and Frenkel pairs, nearly all in halides, and a like calculation of neutral oxygen vacancies was 0.8 eV off."}}, "run_times": {"this_property": ["Our DFT code, r²SCAN single point (16 atoms, 48 k-points): 9 s on 4 vCPUs (AMD EPYC 9R45).", "Our DFT code, HSE06 single point (16 atoms, 64 k-points): 3.6 min on 16 vCPUs (AMD EPYC 7R43).", "Our DFT code, r²SCAN single point with band energies (16 atoms, 72 k-points, bands at 4 k-points): 23 s on 4 vCPUs (Intel Xeon 6975P-C).", "Our DFT code, r²SCAN DFPT permittivity and Born charges with their ground state (16 atoms, 36 k-points): 8.4 min on 4 vCPUs (AMD EPYC 9R45).", "Our DFT code, r²SCAN DFPT Γ-point phonons with their ground state (16 atoms, 36 k-points): 23 min on 16 vCPUs (AMD EPYC).", "pydefect, finite-size charge corrections, 14 runs: 2 to 3 s each on 4 vCPUs (AMD EPYC), summing to 32 s.", "Its runs, timed or not, include those on the perfect crystal, and any on an element, but not those behind its hull of competing phases."]}}